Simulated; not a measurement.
{"formula": "NiPt3Ge4", "space_group": "Pm", "property": "orbital make-up of the electronic states", "method": {"name": "r²SCAN, with Löwdin's projections of the states", "program": "our DFT code", "known_error": "In our tests on 61 crystals, our DFT code and VASP agreed within 0.05 eV on a centre and 1 point on a share nine times in ten, but another choice of orbitals often changes a share by 10 to 60% of itself, and typically moves a centre by 0.1 eV, or by 0.3 for an early metal's d and 0.7 for a metal's p."}, "notes": ["Our DFT code projects the states on free atoms' orbitals, made orthogonal by Löwdin's method, and our own script averages over energy, so counts and shares are approximate.", "A shell's centre is the mean energy of the middle 80% of its filled states, over all its element's atoms, and its marks are the means around their 10% and 90% points. Its count includes its share of the bonds, so a formally empty shell has one too.", "Energies are from the Fermi level, and states are counted down to −12 eV, or −17 for Ge 4s and Ge 4p. A shell may have gaps between its marks, so its centre is a mean and needn't be a level. Weight in a distant band can pull a mark far out, and the centre too.", "Densities of states are of both spins, and are converged to about 5%, except beside narrow peaks and in dips. Those at the Fermi level are averaged over about 0.1 eV, so beside a steep edge they take in its tail.", "The rest of the states lies in shells that aren't named, such as most elements' outer s, or in no orbital, as between the atoms. Most metals' empty p shells aren't projected on, so their neighbours' counts and shares take in part of that weight.", "These states are calculated without spin–orbit coupling, which would split Pt 5d."], "structure": {"cell": {"a": 5.622, "b": 3.661, "c": 6.094, "beta": 90.05}, "sites": [["Ni", "1a", 0, 0, 0], ["Pt", "1a", 0.4977, 0, 0.1017], ["Pt", "1b", -0.0004, 0.5, 0.615], ["Pt", "1b", 0.4962, 0.5, 0.493], ["Ge", "1a", 0.3063, 0, 0.7225], ["Ge", "1a", 0.8208, 0, 0.378], ["Ge", "1b", 0.1785, 0.5, 0.2031], ["Ge", "1b", 0.6991, 0.5, 0.8968]], "relaxed_in": "r²SCAN", "starting_structure": "a calculated one from the Open Quantum Materials Database"}, "values": {"filled_shells": {"Ni 3d": {"electrons_per_atom": 8.9, "centre_eV": -2.36, "lower_mark_eV": -4.0, "upper_mark_eV": -1.3}, "Pt 5d": {"electrons_per_atom": 8.9, "centre_eV": -4.41, "lower_mark_eV": -6.8, "upper_mark_eV": -2.3}, "Ge 4s": {"electrons_per_atom": 1.5, "centre_eV": -9.4, "lower_mark_eV": -11.9, "upper_mark_eV": -3.0}, "Ge 4p": {"electrons_per_atom": 2.7, "centre_eV": -4.57, "lower_mark_eV": -8.4, "upper_mark_eV": -1.3}}, "states_at_the_fermi_level_per_eV_per_atom": 0.29, "mean_states_per_eV_per_atom_in_ranges_from_the_fermi_level": {"−1.5 to 0 eV": 0.33, "−0.3 to 0 eV": 0.26, "0 to 0.3 eV": 0.33, "0 to 1.5 eV": 0.35}, "shares_at_the_fermi_level_percent": {"Ge 4p": 33, "Pt 5d": 26, "Ni 3d": 21, "Ge 4s": 14, "the rest": 6}, "states_at_the_fermi_level_per_eV_per_atom_of_its_element": {"Ni 3d": 0.5, "Pt 5d": 0.2, "Ge 4s": 0.079, "Ge 4p": 0.19}}, "ground_state": {"method": "r²SCAN", "program": "our DFT code", "energy_above_hull_meV_per_atom": 5, "magnetic_order": "none"}, "notes_on_the_results": {"notes": ["Within 1.5 eV of the Fermi level the density of states, per eV and atom and averaged over about 0.1 eV, is highest (0.68) at the lower end of that range. Within 1.5 eV of the Fermi level it is lowest (0.22) at −0.95 eV."]}, "run_times": {"this_property": ["Our DFT code, r²SCAN single point with density of states (8 atoms, 420 k-points, 2,376-point k-mesh for the density of states): 68 s on 16 vCPUs (AMD EPYC)."]}}